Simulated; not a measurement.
{"material": "β-Al₀.₂₅Ga₁.₇₅O₃/β-Al₀.₅In₀.₂₅Ga₁.₂₅O₃ on β-Al₀.₅In₀.₂₅Ga₁.₂₅O₃(−201)", "family": "junctions of β-Ga₂O₃'s alloys", "design": {"substrate": "beta-Al0.5In0.25Ga1.25O3", "face": "-201", "first": "beta-Al0.25Ga1.75O3", "second": "beta-Al0.5In0.25Ga1.25O3"}, "junction": "β-Al₀.₂₅Ga₁.₇₅O₃/β-Al₀.₅In₀.₂₅Ga₁.₂₅O₃ on β-Al₀.₅In₀.₂₅Ga₁.₂₅O₃(−201)", "structure": "β-gallia", "substrate": "β-Al₀.₅In₀.₂₅Ga₁.₂₅O₃", "face": "(−201)", "method": {"program": "dft", "version": "0.2.0 for most permittivities and relaxations of superlattices", "settings": "PAW at 520 eV. Each layer is relaxed in r²SCAN as a strained bulk crystal. Its band edges are those of a dielectric-dependent hybrid, which is PBE0 with its share of exact exchange set once to the inverse of the layer's electronic permittivity in r²SCAN. r²SCAN adds the shifts from a finer k-mesh and from spin–orbit coupling. The potentials at the atoms of an r²SCAN superlattice line up the two layers, whose middles are held while the interfaces relax, and the barriers are the mean of its two interfaces'."}, "check_against_measurements": {"summary": "The barrier for electrons was compared with 10 measured junctions of β-(Al,Ga)₂O₃ on β-Ga₂O₃ (Bhuiyan et al., 2020, 2021 and 2023; Wakabayashi et al., 2018), each a valence offset from photoemission plus measured gaps, with up to 52% Al, which was rounded to eighths. Its mean error was 0.07 eV in a value and 0.12 eV in a change between two junctions, but nine of the ten come from one laboratory and are uncertain by 0.15 to 0.2 eV, and four are on (100), which isn't offered here since its calculated value depends by up to 0.2 eV on where the alloy's cell is cut. The barrier for holes, on which the type of alignment rests, failed its check, and the face's effect, alloys with In or more Al, other substrates and the gaps are unchecked.", "properties": {"barrier for electrons": {"bar": "met", "least_change_taken_as_resolved": "0.2 eV"}}, "failed": {"barrier for holes": "an error in a change of 0.133 eV, against a bar of 0.06 and 0.125 for predicting no change"}}, "warnings": "An alloy is one small ordered cell, the interfaces are undoped, and the atoms don't vibrate. Whether a layer could be grown, or would relax its strain, separate or take another structure, is untested.", "definitions": "The barrier for electrons is the second layer's conduction edge less the first's, and that for holes is the first's valence edge less the second's. Of the four methods, the last is the result, and the only one that the check against measurements speaks of. The substrate only sets the lattice in the plane. Strain is positive under tension, against a lattice that in an alloy is interpolated linearly between calculated ones.", "barriers_from_the_first_layer_into_the_second_eV": {"r²SCAN": {"electrons": 0.13, "holes": -0.179}, "HSE06": {"electrons": 0.099, "holes": -0.182}, "dielectric-dependent hybrid": {"electrons": 0.123, "holes": -0.137}, "that hybrid with spin–orbit coupling": {"electrons": 0.123, "holes": -0.136}}, "calculated_alignment": "staggered (type II)", "layers": [{"material": "β-Al₀.₂₅Ga₁.₇₅O₃", "is_an_ordered_model_of_an_alloy": true, "strains_along_the_cell_vectors_in_the_plane_percent": [1.3, 1.03], "principal_strains_in_the_plane_percent": [1.03, 1.3], "strain_along_the_growth_percent": -0.9, "mean_bonds_A": {"Al–O": 1.955, "Ga–O": 2.005, "Ga–O in tetrahedra": 1.85}, "electronic_permittivity_r2scan": 3.69, "share_of_exact_exchange": 0.271, "orbitals_of_the_edges_r2scan": {"valence": {"O 2p": 0.984, "Ga 3d": 0.011}, "conduction": {"O 2s": 0.311, "O 2p": 0.026, "Al 3s": 0.041, "Ga 4s": 0.611, "Ga 4p": 0.01}}, "gap_eV": {"r²SCAN": 3.063, "HSE06": 4.2, "dielectric-dependent hybrid": 5.14, "that hybrid with spin–orbit coupling": 5.14}, "structure_before_relaxing_A": {"symbols": ["O", "O", "O", "O", "O", "O", "O", "O", "O", "O", "O", "O", "Al", "Ga", "Ga", "Ga", "Ga", "Ga", "Ga", "Ga"], "cell": [[14.857613, 0.0, 0.0], [0.0, 3.054, 0.0], [3.388921, 0.0, 4.639094]], "positions": [[3.305763, 0.0, 1.006683], [10.734569, 1.527, 1.006683], [13.151669, 0.0, 1.020601], [5.722863, 1.527, 1.020601], [8.26744, 0.0, 1.22936], [15.696246, 1.527, 1.22936], [9.979094, 0.0, 3.409734], [2.550287, 1.527, 3.409734], [5.094864, 0.0, 3.618494], [12.523671, 1.527, 3.618494], [14.940771, 0.0, 3.632411], [7.511964, 1.527, 3.632411], [5.071922, 0.0, 0.027835], [12.500728, 1.527, 0.027835], [13.174612, 0.0, 4.61126], [5.745805, 1.527, 4.61126], [14.825162, 0.0, 1.786051], [7.396356, 1.527, 1.786051], [3.421371, 0.0, 2.853043], [10.850178, 1.527, 2.853043]]}, "structure_after_relaxing_A": {"symbols": ["O", "O", "O", "O", "O", "O", "O", "O", "O", "O", "O", "O", "Al", "Ga", "Ga", "Ga", "Ga", "Ga", "Ga", "Ga"], "cell": [[14.857613, 0.0, 0.0], [0.0, 3.054, 0.0], [3.451702, 0.0, 4.629088]], "positions": [[3.401211, 0.0, 0.989643], [10.744115, 1.527, 1.019661], [13.194651, 0.0, 1.004938], [5.734076, 1.527, 0.95076], [8.258499, -0.0, 1.220966], [15.742876, 1.527, 1.212109], [9.962544, -0.0, 3.448332], [2.610766, 1.527, 3.407314], [5.162408, 0.0, 3.610341], [12.523025, 1.527, 3.622675], [14.972596, -0.0, 3.625573], [7.590369, 1.527, 3.635842], [5.071643, 0.0, 0.012527], [12.500443, 1.527, 0.021545], [13.211077, -0.0, 4.618202], [5.844449, 1.527, 4.612175], [14.866714, 0.0, 1.761839], [7.382719, 1.527, 1.770526], [3.484148, 0.0, 2.857201], [10.834823, 1.527, 2.88871]]}}, {"material": "β-Al₀.₅In₀.₂₅Ga₁.₂₅O₃", "is_an_ordered_model_of_an_alloy": true, "strains_along_the_cell_vectors_in_the_plane_percent": [0.0, 0.0], "principal_strains_in_the_plane_percent": [-0.0, -0.0], "strain_along_the_growth_percent": -0.01, "mean_bonds_A": {"In–O": 2.135, "Al–O": 1.958, "Ga–O": 1.999, "Ga–O in tetrahedra": 1.847}, "electronic_permittivity_r2scan": 3.6, "share_of_exact_exchange": 0.278, "orbitals_of_the_edges_r2scan": {"valence": {"O 2p": 0.983, "Ga 3d": 0.009}, "conduction": {"O 2s": 0.294, "O 2p": 0.064, "In 5s": 0.136, "Al 3s": 0.077, "Ga 4s": 0.416, "Ga 4p": 0.008}}, "gap_eV": {"r²SCAN": 3.014, "HSE06": 4.116, "dielectric-dependent hybrid": 5.126, "that hybrid with spin–orbit coupling": 5.127}, "structure_before_relaxing_A": {"symbols": ["O", "O", "O", "O", "O", "O", "O", "O", "O", "O", "O", "O", "In", "Al", "Ga", "Al", "Ga", "Ga", "Ga", "Ga"], "cell": [[14.857613, 0.0, 0.0], [0.0, 3.054, 0.0], [3.433897, 0.0, 4.691582]], "positions": [[3.315523, 0.0, 1.018073], [10.744329, 1.527, 1.018073], [13.161564, 0.0, 1.032148], [5.732758, 1.527, 1.032148], [8.279359, 0.0, 1.243269], [15.708165, 1.527, 1.243269], [10.012151, 0.0, 3.448313], [2.583345, 1.527, 3.448313], [5.129946, 0.0, 3.659434], [12.558752, 1.527, 3.659434], [14.975987, 0.0, 3.673509], [7.547181, 1.527, 3.673509], [5.072192, 0.0, 0.028149], [12.500998, 1.527, 0.028149], [13.219318, 0.0, 4.663433], [5.790512, 1.527, 4.663433], [14.842478, 0.0, 1.806259], [7.413672, 1.527, 1.806259], [3.449032, 0.0, 2.885323], [10.877838, 1.527, 2.885323]]}, "structure_after_relaxing_A": {"symbols": ["O", "O", "O", "O", "O", "O", "O", "O", "O", "O", "O", "O", "In", "Al", "Ga", "Al", "Ga", "Ga", "Ga", "Ga"], "cell": [[14.857613, 0.0, 0.0], [0.0, 3.054, 0.0], [3.473208, 0.0, 4.69106]], "positions": [[3.131126, 0.0, 1.047343], [10.874902, 1.527, 0.965869], [13.163587, 0.0, 0.965325], [5.800075, 1.527, 1.178207], [8.384653, -0.0, 1.258287], [15.668472, 1.527, 1.222326], [10.211701, -0.0, 3.380832], [2.540069, 1.527, 3.489309], [5.026058, 0.0, 3.766872], [12.68661, 1.527, 3.665057], [15.06786, 0.0, 3.666198], [7.377194, 1.527, 3.649636], [5.048023, -0.0, -0.006166], [12.525536, 1.527, -0.015092], [13.348763, -0.0, 4.671065], [5.682063, 1.527, 4.692045], [14.818054, 0.0, 1.795612], [7.495318, 1.527, 1.793555], [3.390771, -0.0, 2.908948], [11.067375, 1.527, 2.815367]]}}], "superlattice": {"thicknesses_A": {"β-Al₀.₂₅Ga₁.₇₅O₃": 13.9, "β-Al₀.₅In₀.₂₅Ga₁.₂₅O₃": 14.1}, "atoms_held": [1, 4, 7, 10, 13, 16, 19, 22, 25, 28, 31, 34, 37, 40, 43, 46, 49, 52, 55, 58, 61, 64, 67, 70, 73, 76, 79, 82, 85, 88, 91, 94, 97, 100, 103, 106, 109, 112, 115, 118], "structure_before_relaxing_A": {"symbols": ["O", "O", "O", "O", "O", "O", "O", "O", "O", "O", "O", "O", "O", "O", "O", "O", "O", "O", "O", "O", "O", "O", "O", "O", "O", "O", "O", "O", "O", "O", "O", "O", "O", "O", "O", "O", "Al", "Al", "Al", "Ga", "Ga", "Ga", "Ga", "Ga", "Ga", "Ga", "Ga", "Ga", "Ga", "Ga", "Ga", "Ga", "Ga", "Ga", "Ga", "Ga", "Ga", "Ga", "Ga", "Ga", "O", "O", "O", "O", "O", "O", "O", "O", "O", "O", "O", "O", "O", "O", "O", "O", "O", "O", "O", "O", "O", "O", "O", "O", "O", "O", "O", "O", "O", "O", "O", "O", "O", "O", "O", "O", "In", "In", "In", "Al", "Al", "Al", "Ga", "Ga", "Ga", "Al", "Al", "Al", "Ga", "Ga", "Ga", "Ga", "Ga", "Ga", "Ga", "Ga", "Ga", "Ga", "Ga", "Ga"], "cell": [[14.857613, 0.0, 0.0], [0.0, 3.054, 0.0], [5.917117, 0.0, 27.960444]], "positions": [[3.401211, 0.0, 0.989643], [6.852913, 0.0, 5.618731], [10.304615, 0.0, 10.247819], [10.744115, 1.527, 1.019661], [14.195817, 1.527, 5.648749], [2.789906, 1.527, 10.277837], [13.194651, 0.0, 1.004938], [1.78874, 0.0, 5.634026], [5.240442, 0.0, 10.263114], [5.734076, 1.527, 0.95076], [9.185778, 1.527, 5.579848], [12.63748, 1.527, 10.208936], [8.258499, 0.0, 1.220966], [11.710201, 0.0, 5.850054], [15.161903, 0.0, 10.479142], [0.885263, 1.527, 1.212109], [4.336965, 1.527, 5.841197], [7.788667, 1.527, 10.470285], [9.962544, 0.0, 3.448332], [13.414246, 0.0, 8.07742], [16.865948, 0.0, 12.706508], [2.610766, 1.527, 3.407314], [6.062468, 1.527, 8.036402], [9.51417, 1.527, 12.66549], [5.162408, 0.0, 3.610341], [8.61411, 0.0, 8.239429], [12.065812, 0.0, 12.868517], [12.523025, 1.527, 3.622675], [15.974727, 1.527, 8.251763], [4.568816, 1.527, 12.880851], [14.972596, 0.0, 3.625573], [3.566685, 0.0, 8.254661], [7.018387, 0.0, 12.883749], [7.590369, 1.527, 3.635842], [11.042071, 1.527, 8.26493], [14.493773, 1.527, 12.894018], [5.071643, 0.0, 0.012527], [8.523345, 0.0, 4.641615], [11.975047, 0.0, 9.270703], [12.500443, 1.527, 0.021545], [1.094532, 1.527, 4.650633], [4.546234, 1.527, 9.279721], [13.211077, 0.0, 4.618202], [16.662779, 0.0, 9.24729], [5.256868, 0.0, 13.876378], [5.844449, 1.527, 4.612175], [9.296151, 1.527, 9.241263], [12.747853, 1.527, 13.870351], [14.866714, 0.0, 1.761839], [3.460803, 0.0, 6.390927], [6.912505, 0.0, 11.020015], [7.382719, 1.527, 1.770526], [10.834421, 1.527, 6.399614], [14.286123, 1.527, 11.028702], [3.484148, 0.0, 2.857201], [6.93585, 0.0, 7.486289], [10.387552, 0.0, 12.115377], [10.834823, 1.527, 2.88871], [14.286525, 1.527, 7.517798], [2.880614, 1.527, 12.146886], [13.486232, 0.0, 14.934607], [16.95944, 0.0, 19.625667], [5.575035, 0.0, 24.316727], [6.372395, 1.527, 14.853133], [9.845603, 1.527, 19.544193], [13.318811, 1.527, 24.235253], [8.66108, 0.0, 14.852589], [12.134288, 0.0, 19.543649], [15.607496, 0.0, 24.234709], [16.155181, 1.527, 15.065471], [4.770776, 1.527, 19.756531], [8.243984, 1.527, 24.447591], [3.882146, 0.0, 15.145551], [7.355354, 0.0, 19.836611], [10.828562, 0.0, 24.527671], [11.165965, 1.527, 15.10959], [14.639173, 1.527, 19.80065], [18.112381, 1.527, 24.49171], [5.709194, 0.0, 17.268096], [9.182402, 0.0, 21.959156], [12.65561, 0.0, 26.650216], [12.895175, 1.527, 17.376573], [16.368383, 1.527, 22.067633], [19.841591, 1.527, 26.758693], [15.381164, 0.0, 17.654136], [18.854372, 0.0, 22.345196], [7.469967, 0.0, 27.036256], [8.184103, 1.527, 17.552321], [11.657311, 1.527, 22.243381], [15.130519, 1.527, 26.934441], [10.565353, 0.0, 17.553462], [14.038561, 0.0, 22.244522], [17.511769, 0.0, 26.935582], [17.7323, 1.527, 17.5369], [6.347895, 1.527, 22.22796], [9.821103, 1.527, 26.91902], [15.403129, 0.0, 13.881098], [4.018724, 0.0, 18.572158], [7.491932, 0.0, 23.263218], [8.023029, 1.527, 13.872172], [11.496237, 1.527, 18.563232], [14.969445, 1.527, 23.254292], [8.846256, 0.0, 18.558329], [12.319464, 0.0, 23.249389], [15.792672, 0.0, 27.940449], [16.037169, 1.527, 18.579309], [19.510377, 1.527, 23.270369], [2.208855, 1.527, 0.000985], [10.315547, 0.0, 15.682876], [13.788755, 0.0, 20.373936], [17.261963, 0.0, 25.064996], [17.850424, 1.527, 15.680819], [6.466019, 1.527, 20.371879], [9.939227, 1.527, 25.062939], [13.745877, 0.0, 16.796212], [17.219085, 0.0, 21.487272], [5.83468, 0.0, 26.178332], [6.564868, 1.527, 16.702631], [10.038076, 1.527, 21.393691], [13.511284, 1.527, 26.084751]]}, "structure_after_relaxing_A": {"symbols": ["O", "O", "O", "O", "O", "O", "O", "O", "O", "O", "O", "O", "O", "O", "O", "O", "O", "O", "O", "O", "O", "O", "O", "O", "O", "O", "O", "O", "O", "O", "O", "O", "O", "O", "O", "O", "Al", "Al", "Al", "Ga", "Ga", "Ga", "Ga", "Ga", "Ga", "Ga", "Ga", "Ga", "Ga", "Ga", "Ga", "Ga", "Ga", "Ga", "Ga", "Ga", "Ga", "Ga", "Ga", "Ga", "O", "O", "O", "O", "O", "O", "O", "O", "O", "O", "O", "O", "O", "O", "O", "O", "O", "O", "O", "O", "O", "O", "O", "O", "O", "O", "O", "O", "O", "O", "O", "O", "O", "O", "O", "O", "In", "In", "In", "Al", "Al", "Al", "Ga", "Ga", "Ga", "Al", "Al", "Al", "Ga", "Ga", "Ga", "Ga", "Ga", "Ga", "Ga", "Ga", "Ga", "Ga", "Ga", "Ga"], "cell": [[14.857613, 0.0, 0.0], [0.0, 3.054, 0.0], [5.917117, 0.0, 27.960444]], "positions": [[3.347491, -0.0, 0.945105], [6.852913, 0.0, 5.618731], [10.285817, -0.0, 10.253099], [10.734272, 1.527, 1.008907], [14.195817, 1.527, 5.648749], [2.81242, 1.527, 10.231338], [13.199693, -0.0, 0.996106], [1.78874, 0.0, 5.634026], [5.228516, 0.0, 10.281755], [5.718786, 1.527, 0.938652], [9.185778, 1.527, 5.579848], [12.611209, 1.527, 10.182954], [8.245117, -0.0, 1.201417], [11.710201, 0.0, 5.850054], [15.175676, 0.0, 10.50373], [0.933919, 1.527, 1.181521], [4.336965, 1.527, 5.841197], [7.77385, 1.527, 10.452802], [9.955258, -0.0, 3.441873], [13.414246, 0.0, 8.07742], [17.117788, 0.0, 12.627393], [2.613558, 1.527, 3.405107], [6.062468, 1.527, 8.036402], [9.438997, 1.527, 12.679576], [5.145581, -0.0, 3.594776], [8.61411, 0.0, 8.239429], [11.949388, -0.0, 12.914501], [12.510264, 1.527, 3.624875], [15.974727, 1.527, 8.251763], [4.726339, 1.527, 12.889248], [14.973391, -0.0, 3.605428], [3.566685, 0.0, 8.254661], [7.119227, 0.0, 12.887792], [7.582023, 1.527, 3.62769], [11.042071, 1.527, 8.26493], [14.296111, 1.527, 12.827244], [5.043705, -0.0, 0.007252], [8.523345, 0.0, 4.641615], [11.954266, -0.0, 9.25267], [12.492348, 1.527, 0.003954], [1.094532, 1.527, 4.650633], [4.553127, 1.527, 9.249761], [13.21208, -0.0, 4.598627], [16.662779, 0.0, 9.24729], [5.379431, 0.0, 13.892622], [5.832056, 1.527, 4.592008], [9.296151, 1.527, 9.241263], [12.592972, 1.527, 13.932045], [14.895663, -0.0, 1.720718], [3.460803, 0.0, 6.390927], [6.913202, 0.0, 11.031669], [7.373213, 1.527, 1.757455], [10.834421, 1.527, 6.399614], [14.251541, 1.527, 10.971929], [3.465004, -0.0, 2.816482], [6.93585, 0.0, 7.486289], [10.308517, -0.0, 12.124237], [10.827501, 1.527, 2.875774], [14.286525, 1.527, 7.517798], [3.094732, 1.527, 12.063177], [13.533041, 0.0, 14.983117], [16.95944, 0.0, 19.625667], [5.592057, 0.0, 24.313254], [6.381731, 1.527, 14.866583], [9.845603, 1.527, 19.544193], [13.294777, 1.527, 24.285998], [8.658226, 0.0, 14.858558], [12.134288, 0.0, 19.543649], [15.615006, -0.0, 24.217283], [16.158397, 1.527, 15.072516], [4.770776, 1.527, 19.756531], [8.2699, 1.527, 24.478691], [3.892192, 0.0, 15.169767], [7.355354, 0.0, 19.836611], [10.81607, -0.0, 24.497253], [11.115818, 1.527, 15.149569], [14.639173, 1.527, 19.80065], [18.123176, 1.527, 24.505827], [5.720072, 0.0, 17.280743], [9.182402, 0.0, 21.959156], [12.406093, -0.0, 26.739129], [12.895427, 1.527, 17.384089], [16.368383, 1.527, 22.067633], [19.914336, 1.527, 26.744947], [15.398636, 0.0, 17.668609], [18.854372, 0.0, 22.345196], [7.582584, 0.0, 27.000434], [8.201444, 1.527, 17.547167], [11.657311, 1.527, 22.243381], [14.974752, 1.527, 26.931544], [10.567994, 0.0, 17.575328], [14.038561, 0.0, 22.244522], [17.408661, -0.0, 26.931936], [17.734973, 1.527, 17.543876], [6.347895, 1.527, 22.22796], [10.007156, 1.527, 26.978734], [15.415818, 0.0, 13.877744], [4.018724, 0.0, 18.572158], [7.511632, 0.0, 23.281132], [8.032755, 1.527, 13.8875], [11.496237, 1.527, 18.563232], [14.966499, 1.527, 23.280051], [8.846997, 0.0, 18.578931], [12.319464, 0.0, 23.249389], [15.670733, -0.0, 27.930551], [16.049847, 1.527, 18.597123], [19.510377, 1.527, 23.270369], [2.360131, 1.527, -0.057204], [10.282316, 0.0, 15.728834], [13.788755, 0.0, 20.373936], [17.256314, -0.0, 25.053856], [17.850158, 1.527, 15.689936], [6.466019, 1.527, 20.371879], [9.976434, 1.527, 25.109979], [13.764171, 0.0, 16.840137], [17.219085, 0.0, 21.487272], [5.91192, 0.0, 26.169632], [6.572222, 1.527, 16.717741], [10.038076, 1.527, 21.393691], [13.302102, 1.527, 26.168932]]}}, "run_times": ["r²SCAN relaxation of a strained layer in the DFT code (20 atoms): 37 s on 16 vCPUs (AMD EPYC).", "r²SCAN bands and permittivity of a strained layer in the DFT code (20 atoms): 190 s on 16 vCPUs (Intel Xeon).", "r²SCAN, HSE06, dielectric-dependent hybrid and spin–orbit levels of a strained layer in the DFT code (20 atoms): 101 s on 16 vCPUs (AMD EPYC).", "r²SCAN relaxation of a strained layer in the DFT code (20 atoms): 45 s on 16 vCPUs (AMD EPYC).", "r²SCAN bands and permittivity of a strained layer in the DFT code (20 atoms): 155 s on 16 vCPUs (AMD EPYC).", "r²SCAN, HSE06, dielectric-dependent hybrid and spin–orbit levels of a strained layer in the DFT code (20 atoms): 79 s on 16 vCPUs (AMD EPYC).", "r²SCAN relaxation of the superlattice (120 atoms): 107 s on 16 vCPUs (Intel Xeon)."]}